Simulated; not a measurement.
{"formula": "Ag9Ge2O8(NO3)", "space_group": "P1", "property": "relaxed structure and formation energy", "method": {"name": "r²SCAN", "program": "dft", "known_error": "On oxides and halides in our tests, it missed measured formation enthalpies by 0.07 eV per atom and volumes by 1% on average. Its competing phases and elements may have used any of our builds. Put on one zero, their energies agreed within 0.13 meV per atom in nine of ten, but about one magnetic run in fifty ended in another state."}, "notes": ["A learned potential took the relaxation's first steps, and DFT finished it. No distortion of lower symmetry was looked for, except any that an order of spins or orbitals brings, so the crystal may be unstable against one.", "The hull is built from a list of measured and predicted phases of these elements, in the same method. Most of those were relaxed by a learned potential and then loosely by DFT, which in a few left the potential's cell as it was.", "In our tests the cohesive energies of 22 transition metals missed by 0.4 eV per atom on average, and a compound carries its elements' errors in proportion.", "A label such as Ag1 counts that element's sites, in the structure's order.", "The formation energy is relative to fcc Ag, diamond Ge, N₂ molecules and O₂ molecules.", "Our list of phases has no other structure of this formula, so none was compared.", "r²SCAN puts Cu's and Ag's filled d levels too high, so such a compound's gap is typically 0.8 to 1.5 eV too narrow, and can close."], "caution": "Some of these results are doubtful; see the notes after them.", "values": {"formation_energy_eV_per_atom": -0.623, "energy_above_hull_meV_per_atom": 3, "cohesive_energy_eV_per_atom": 3.65, "band_gap_eV": 0.39, "gap_is_direct": false, "least_direct_gap_eV": 0.47, "density_g_per_cm3": 6.54, "volume_Å3_per_atom": 14.42, "magnetic_order": "none", "dimensions_of_bonding": 3, "is_polar": true, "nearest_neighbours_Å": {"N–O": 1.25, "Ge–O": 1.76, "Ag–O": 2.12}, "neighbours": {"Ag1 and Ag2": "4 O (2 at 2.15 to 2.18 and 2 at 2.61 to 2.80 Å, the nearest two 174 to 176° apart) and 2 Ag at 2.93 to 3.07 Å [AgO₄, with angles of 78 to 176°]", "Ag3": "4 O at 2.17 to 2.73 Å and 3 Ag (1 at 2.84, 1 at 2.91 and 1 at 3.02 Å) [AgO₄, all to one side, with angles of 76 to 159°]", "Ag4 and Ag8": "4 O (3 at 2.24 to 2.36 and 1 at 2.72 to 2.76 Å) and 3 Ag at 2.89 to 3.18 Å [AgO₄, with angles of 74 to 139°; 1 more O at 3.24 to 3.28 Å]", "Ag5": "4 O at 2.28 to 2.62 Å and 4 Ag at 2.81 to 3.05 Å", "Ag6": "3 O (2 at 2.12 and 1 at 2.74 Å, the nearest two 177° apart) and 4 Ag at 3.02 to 3.18 Å [2 more O at 3.18 to 3.24 Å]", "Ag7": "3 O (1 at 2.26, 1 at 2.28 and 1 at 2.52 Å) and 4 Ag (1 at 2.84, 2 at 2.96 and 1 at 3.09 Å)", "Ag9": "4 O (3 at 2.16 to 2.42 and 1 at 2.74 Å) and 3 Ag (1 at 2.81, 1 at 2.91 and 1 at 3.09 Å) [AgO₄, all to one side, with angles of 76 to 158°]", "Ge1 and Ge2": "4 O at 1.76 to 1.78 Å [GeO₄ tetrahedron]", "N": "3 O (1 at 1.25 and 2 at 1.26 Å)", "O1, O3, O6, O7, O8 and O11": "1 Ge at 1.76 to 1.78 Å and 3 Ag at 2.12 to 2.45 Å", "O2 and O10": "1 Ge at 1.76 Å and 3 Ag (2 at 2.15 to 2.20 and 1 at 2.52 to 2.53 Å)", "O4 and O9": "1 N at 1.25 to 1.26 Å and 3 Ag at 2.61 to 2.78 Å", "O5": "1 N at 1.26 Å and 4 Ag at 2.62 to 2.80 Å"}, "shortest_distances_of_other_pairs_Å": {"Ag–Ge": 3.24}, "lowest_mixture_of_other_formulas": [{"formula": "Ag4GeO4", "space_group": "P4_2/n", "share_of_atoms": 0.783, "formation_energy_eV_per_atom": -0.717, "structure_is_by_analogy": true}, {"formula": "AgNO3", "space_group": "Pbca", "share_of_atoms": 0.217, "formation_energy_eV_per_atom": -0.3, "structure_is_from": "the Materials Project"}], "energy_above_that_mixture_meV_per_atom": 3}, "structure": {"cell": {"a": 5.896, "b": 6.837, "c": 8.711, "alpha": 104.26, "beta": 96.88, "gamma": 98.97}, "sites": [["Ag", "1a", 0, 0, 0], ["Ag", "1a", 0.0235, 0.5895, 0.0399], ["Ag", "1a", 0.1722, 0.3197, 0.666], ["Ag", "1a", 0.2872, 0.8272, 0.6803], ["Ag", "1a", 0.2897, 0.5023, 0.3967], ["Ag", "1a", 0.5108, 0.8052, 0.0177], ["Ag", "1a", 0.7231, 0.0848, 0.6505], ["Ag", "1a", 0.7349, 0.7635, 0.3556], ["Ag", "1a", 0.8439, 0.271, 0.3748], ["Ge", "1a", 0.2724, 0.9788, 0.3395], ["Ge", "1a", 0.7464, 0.612, 0.7003], ["N", "1a", 0.5091, 0.3109, 0.0326], ["O", "1a", 0.1065, 0.7268, 0.2985], ["O", "1a", 0.1095, 0.1319, 0.2544], ["O", "1a", 0.3482, 0.0837, 0.5486], ["O", "1a", 0.3757, 0.191, 0.9115], ["O", "1a", 0.4357, 0.4556, 0.1197], ["O", "1a", 0.4856, 0.6201, 0.78], ["O", "1a", 0.5333, 0.9744, 0.2599], ["O", "1a", 0.6717, 0.5097, 0.4913], ["O", "1a", 0.7144, 0.2881, 0.0667], ["O", "1a", 0.9051, 0.4559, 0.7854], ["O", "1a", 0.9143, 0.864, 0.7428]], "relaxed_in": "r²SCAN", "before_relaxation": {"source": "a calculated one from the Materials Project", "space_group": "P1", "cell": {"a": 5.949, "b": 7.002, "c": 9.015, "alpha": 106.52, "beta": 98.02, "gamma": 96.52}, "sites": [["Ag", "1a", 0, 0, 0], ["Ag", "1a", 0.0138, 0.5971, 0.0312], ["Ag", "1a", 0.1729, 0.3295, 0.6576], ["Ag", "1a", 0.2595, 0.8248, 0.6584], ["Ag", "1a", 0.2827, 0.4959, 0.3774], ["Ag", "1a", 0.5091, 0.802, 0.0156], ["Ag", "1a", 0.7288, 0.102, 0.6569], ["Ag", "1a", 0.7542, 0.768, 0.3674], ["Ag", "1a", 0.8425, 0.2697, 0.3734], ["Ge", "1a", 0.2795, 0.9789, 0.3354], ["Ge", "1a", 0.7355, 0.6203, 0.6956], ["N", "1a", 0.5109, 0.3098, 0.0228], ["O", "1a", 0.112, 0.7326, 0.2876], ["O", "1a", 0.1172, 0.1354, 0.2529], ["O", "1a", 0.3486, 0.0827, 0.544], ["O", "1a", 0.3799, 0.1833, 0.904], ["O", "1a", 0.4329, 0.4583, 0.1058], ["O", "1a", 0.4735, 0.6333, 0.7706], ["O", "1a", 0.5422, 0.9674, 0.2614], ["O", "1a", 0.667, 0.5164, 0.487], ["O", "1a", 0.7195, 0.2905, 0.0592], ["O", "1a", 0.8971, 0.4624, 0.7776], ["O", "1a", 0.901, 0.8679, 0.7444]]}}, "notes_on_the_results": {"notes": ["With a gap as narrow as this crystal's, r²SCAN can put the wrong valley lowest, as it does in Ge.", "Through its 3 to 4 O, each Ag shares edges with 0 to 2 Ag, and corners with 4 to 7 Ag (Ag–O–Ag 67 to 127°), 2 to 3 Ge and 0 to 2 N. Through its 4 O, each Ge shares corners with 12 Ag. Through its 3 O, N shares corners with 10 Ag.", "The Ag₄GeO₄ in the mixture lies 17 meV per atom below a measured form, which is in space group P-1 (COD 8103406).", "No lower state came from starting with parallel or opposed spins.", "The band gap is indirect, from the zone-boundary point k = (0, 0.5, 0) to Γ. The least direct gap lies at Γ. Here k is in the reciprocal axes of the conventional cell."]}, "run_times": {"relaxation_and_ground_state": ["The learned potential PET-MAD, first guess at the structure, which DFT may not use (23 atoms): 15 s on 4 vCPUs (AMD EPYC).", "r²SCAN single point, 5 runs (23 atoms): from 12 s (45 k-points, light settings) to 32 s (128 k-points) on 16 vCPUs (AMD EPYC), summing to 1.7 min.", "r²SCAN relaxation, 2 runs (23 atoms): 37 s (140 k-points, 2 steps) and 50 s (60 k-points, 8 steps) on 16 vCPUs (AMD EPYC).", "r²SCAN single point with band energies, 2 runs (23 atoms, 80 k-points): 35 s (bands at 52 k-points) and 56 s (bands at 239 k-points) on 16 vCPUs (AMD EPYC).", "Together these used 75 vCPU-minutes."]}}